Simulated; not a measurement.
{"formula": "Zn2Sc2O5", "space_group": "R3m", "property": "phonon spectrum", "method": {"name": "harmonic phonons by finite displacements in r²SCAN", "program": "The DFT code for the forces and phonopy 4.13 for the interpolation, with our own scripts for the force constants and sums", "known_error": "In our tests of r²SCAN on insulators without moments, the highest optical frequency at Γ, without any longitudinal shift, was typically 1.3% from the measured one (91 crystals) and the entropy at 298 K 1.2% (62), with nine in ten within about 6 and 4%, but one soft polar mode was 30% too low."}, "notes": ["The force constants are from frozen waves at 8 distinct wavevectors, on a superlattice that is at least 13 Å across.", "The LO–TO splitting is from Born charges and ε∞ found by perturbation theory with r²SCAN.", "The optical frequencies at Γ are without the shift of the longitudinal modes.", "The sums over the modes are given whether or not the crystal survives to each temperature, and leave out anharmonicity and thermal expansion.", "An instability between the calculated wavevectors could be missed, as could a weak one to a uniform strain.", "The Debye temperature is that of a Debye spectrum with the same mean frequency, and can lie far from the usual one, which rests on the sound waves.", "The dispersion's lines are in the reciprocal axes of the conventional cell, and run from Γ up to the wave that doubles the primitive cell. A point with * is interpolated, which is least sure for the lowest branches, and can make a real mode imaginary. At ζ = 0 the longitudinal modes have their shift for that direction.", "Wavevectors q are in the reciprocal axes of the conventional cell.", "The remaining notes are on the crystal's structure and ground state.", "The gap in r²SCAN is typically 20 to 30% too narrow, by our tests."], "values": {"has_imaginary_modes": false, "highest_frequency_cm-1": 796, "optical_frequencies_at_gamma_cm-1": [77, 77, 82, 82, 123, 123, 171, 194, 260, 260, 287, 330, 350, 350, 359, 359, 377, 377, 408, 540, 633, 642, 690, 690], "highest_longitudinal_frequency_at_gamma_cm-1": 779, "frequencies_at_zone_boundary_cm-1": {"q = (0, 0, 3/2)": [40, 40, 51, 51, 92, 92, 104, 110, 122, 122, 232, 260, 260, 295, 347, 347, 363, 363, 368, 375, 375, 539, 598, 642, 656, 690, 690], "q = (1/2, 0, 1/2)": [94, 104, 119, 147, 158, 162, 181, 186, 220, 225, 264, 304, 315, 330, 391, 391, 398, 404, 435, 448, 465, 497, 515, 556, 564, 654, 737], "q = (0, 1/2, 1)": [95, 110, 118, 139, 157, 171, 179, 181, 220, 223, 269, 304, 315, 330, 385, 391, 404, 404, 435, 442, 473, 488, 521, 554, 565, 654, 737]}, "dispersion_cm-1": {"(ζ, 0, 0)": {"ζ = 0": [0, 0, 0, 77, 77, 82, 82, 123, 123, 171, 194, 260, 287, 326, 330, 350, 353, 359, 376, 377, 408, 491, 540, 633, 642, 690, 779], "ζ = 3/4": [74, 93, 102, 105, 141, 144, 153, 171, 194, 229, 263, 272, 278, 317, 343, 350, 376, 382, 388, 423, 444, 454, 558, 573, 611, 673, 793], "ζ = 3/2": [95, 110, 118, 139, 157, 171, 179, 181, 220, 223, 269, 304, 315, 330, 385, 391, 404, 404, 435, 442, 473, 488, 521, 554, 565, 654, 737]}, "(ζ, ζ, 0)": {"ζ = 0": [0, 0, 0, 77, 77, 82, 82, 123, 123, 171, 194, 260, 287, 326, 330, 350, 353, 359, 376, 377, 408, 491, 540, 633, 642, 690, 779], "ζ = 1/3*": [99, 140, 143, 154, 158, 173, 208, 229, 249, 275, 290, 302, 306, 349, 357, 406, 427, 435, 438, 450, 463, 489, 494, 543, 545, 642, 725], "ζ = 1/2": [95, 110, 118, 139, 157, 171, 179, 181, 220, 223, 269, 304, 315, 330, 385, 391, 404, 404, 435, 442, 473, 488, 521, 554, 565, 654, 737]}, "(0, 0, ζ)": {"ζ = 0": [0, 0, 0, 77, 77, 82, 82, 123, 123, 194, 194, 260, 260, 297, 350, 350, 359, 359, 369, 377, 377, 539, 598, 642, 656, 690, 690], "ζ = 3/4*": [23, 23, 55, 65, 65, 88, 88, 123, 123, 154, 222, 260, 260, 296, 348, 348, 362, 362, 369, 376, 376, 539, 598, 642, 656, 690, 690], "ζ = 3/2": [40, 40, 51, 51, 92, 92, 104, 110, 122, 122, 232, 260, 260, 295, 347, 347, 363, 363, 368, 375, 375, 539, 598, 642, 656, 690, 690]}}, "density_of_states": {"bin_width_cm-1": 40, "percent_of_modes": [0, 2, 9, 10, 8, 7, 6, 6, 6, 9, 9, 7, 3, 4, 4, 1, 3, 1, 2, 2]}, "mean_frequency_cm-1": 338, "mean_frequency_by_element_cm-1": {"Zn": 175, "Sc": 284, "O": 424}, "debye_temperature_of_the_mean_frequency_K": 647, "widest_gap_cm-1": 0, "zero_point_energy_meV_per_atom": 62.8, "vibrational_free_energy_meV_per_atom": {"50 K": 63, "100 K": 61, "200 K": 52, "298 K": 35, "600 K": -53, "1000 K": -226}, "vibrational_entropy_J_per_K_mol_atoms": {"50 K": 1.1, "100 K": 4.7, "200 K": 12.9, "298 K": 20.0, "600 K": 35.2, "1000 K": 47.4}, "isochoric_heat_capacity_J_per_K_mol_atoms": {"50 K": 2.8, "100 K": 8.0, "200 K": 15.7, "298 K": 19.6, "600 K": 23.3, "1000 K": 24.3}, "isochoric_specific_heat_at_298_K_J_per_g_K": 0.587, "mean_on_site_force_constant_N_per_m": {"Zn": 150, "Sc": 286, "O": 192}, "rms_displacement_along_one_axis_at_298_K_Å": {"Zn": 0.084, "Sc": 0.077, "O": 0.081}, "rms_displacement_along_one_axis_at_0_K_Å": {"Zn": 0.043, "Sc": 0.043, "O": 0.055}, "rms_displacement_by_axis_at_298_K_Å": {"Zn": {"c": 0.076, "perpendicular to c": 0.087}, "Sc": {"c": 0.088, "perpendicular to c": 0.07}, "O": {"c": 0.083, "perpendicular to c": 0.08}}}, "structure": {"cell": {"a": 3.341, "c": 34.065}, "sites": [["Zn", "3a", 0, 0, 0], ["Zn", "3a", 0, 0, 0.1607], ["Sc", "3a", 0, 0, 0.4138], ["Sc", "3a", 0, 0, 0.5801], ["O", "3a", 0, 0, 0.0808], ["O", "3a", 0, 0, 0.2181], ["O", "3a", 0, 0, 0.3516], ["O", "3a", 0, 0, 0.4765], ["O", "3a", 0, 0, 0.9427]], "relaxed_in": "r²SCAN", "starting_structure": "a calculated one from the Alexandria database"}, "ground_state": {"method": "r²SCAN", "program": "dft", "energy_above_hull_meV_per_atom": 106, "magnetic_order": "none"}, "notes_on_the_results": {"notes": ["The zone's boundary is listed only where a wave doubles the cell. The softest mode there has 56% of its kinetic energy on Zn, 24% on Sc and 21% on O, and moves the atoms mostly perpendicular to c.", "The spectrum has no gap wider than 6 cm⁻¹."]}, "run_times": {"this_property": ["r²SCAN single point, 64 runs: from 7 s (9 atoms, 128 k-points) to 40 s (18 atoms, 64 k-points) on 4 vCPUs (AMD EPYC), summing to 27 min.", "r²SCAN single point, 64 runs (36 atoms, 32 k-points): 14 to 46 s each on 16 vCPUs (AMD EPYC), summing to 21 min.", "r²SCAN DFPT permittivity and Born charges with their ground state (9 atoms, 100 k-points, further k-points of its own for the field's response): 20 s on 4 vCPUs (Intel Xeon 6975P-C).", "phonopy, phonon spectrum and thermal properties from given force constants (9 atoms): 2 s on 4 vCPUs (Intel Xeon).", "phonopy, phonon density of states from given force constants (9 atoms): 2 s on 4 vCPUs (Intel Xeon).", "phonopy, phonon dispersion from given force constants (9 atoms): 1 s on 4 vCPUs (Intel Xeon).", "Together these used 7.5 vCPU-hours."]}}